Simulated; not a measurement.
{"formula": "PbV2(P2O7)2", "space_group": "P-1", "property": "band gap", "method": {"name": "HSE06, without phonons or spin–orbit coupling, but for the values that name the coupling", "program": "dft", "known_error": "In our tests on seven magnetic oxides of Ti or V, HSE06's gap was 0.9 to 2.2 eV wider than the measured one."}, "notes": ["The least direct gap is taken within one spin.", "Excitations within a partly filled d shell can absorb light far below this gap.", "That is with the moments along c, and is only an estimate, since a magnet's band edges may be other states in the two methods.", "Coordinates of k are in the reciprocal axes of the conventional cell.", "The remaining notes are on the crystal's structure and ground state.", "r²SCAN+U can choose the wrong magnetic order, or give one to a crystal that really has none."], "caution": "The crystal's structure or ground state is in some doubt; see the notes after the results.", "values": {"band_gap_eV": 3.19, "gap_type": "indirect", "valence_top_at": "zone-boundary point k = (0.5, 0.5, 0)", "conduction_bottom_at": "zone-boundary point k = (0.5, 0, 0.5)", "least_direct_gap_eV": 3.24, "least_direct_gap_at": "zone-boundary point k = (0.5, 0.5, 0)", "band_gap_with_spin_orbit_eV": 3.18, "sizes_of_the_largest_moments_within_atomic_spheres_μB": {"V": 1.54}}, "structure": {"cell": {"a": 4.821, "b": 7.137, "c": 7.925, "alpha": 89.37, "beta": 87.33, "gamma": 73.77}, "sites": [["Pb", "1a", 0, 0, 0], ["V", "1b", 0, 0, 0.5], ["V", "1e", 0.5, 0.5, 0], ["P", "2i", 0.0248, 0.3864, 0.2498], ["P", "2i", 0.3831, 0.2259, 0.7048], ["O", "2i", 0.0835, 0.2063, 0.3565], ["O", "2i", 0.1262, 0.6474, 0.9104], ["O", "2i", 0.1804, 0.0945, 0.7082], ["O", "2i", 0.2, 0.4411, 0.6496], ["O", "2i", 0.2948, 0.4473, 0.2063], ["O", "2i", 0.3781, 0.8285, 0.4288], ["O", "2i", 0.4811, 0.2395, 0.8856]], "relaxed_in": "r²SCAN+U (U = 1 eV on V)", "starting_structure": "a measured one from the Crystallography Open Database"}, "ground_state": {"method": "r²SCAN+U", "program": "dft", "energy_above_hull_meV_per_atom": 0, "band_gap_eV": 1.54, "band_gap_with_spin_orbit_eV": 1.54, "magnetic_order": "ferromagnetic", "kind_of_order_is_decided_in_this_method": false}, "notes_on_the_results": {"notes": ["Both edges belong to the majority spin.", "The gap with spin–orbit coupling is HSE06's, less the 0.01 eV that the coupling takes from the gap in r²SCAN+U on this structure.", "The remaining notes are on the crystal's structure and ground state.", "The magnetic order is undecided, since the lowest states are too close to rank with confidence.", "The gap depends on the order: in r²SCAN+U and on the same k-points, another state, with opposed spins and no net moment, has a gap that is 0.12 eV wider."]}, "run_times": {"this_property": ["HSE06 single point with band energies (21 atoms, 32 k-points, bands at 7 k-points, spin-polarised): 1.7 min on 16 vCPUs (AMD EPYC)."]}}